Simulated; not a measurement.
{"material": "amorphous SiO₂/largely crystalline HfO₂ with an oxide layer of 50% Ce and 50% Sr", "family": "dipole layers between amorphous silica and largely crystalline hafnia", "design": {"dopant": "Sr", "codopant": "Ce", "share": 50}, "added_cations_1e14_per_cm2": {"Ce": 3.63, "Sr": 3.63}, "method": "Learned potentials made this structure. NEP89 quenched the two films, and PET-MAD relaxed them, and then, with every mass set to 25 u, melted the middle of the stack at 5000 K, held it at 3200 K for 4.5 ps, cooled it to 1400 K in 9 ps and then to 100 K, and relaxed it. r²SCAN at 500 eV (PAW, Γ point, dipole correction) then relaxed it for up to 12 steps, towards 0.12 eV/Å. Atoms tagged 0 stayed where the potentials put them, and those tagged 2 moved as one body. The undoped stacks' and crystalline oxides' values were calculated beforehand in the DFT code, with the same PAW files. A threshold shift is the vacuum step of a blank, which is the same stack with a layer of HfO₂, less this stack's.", "check_against_measurements": "This method missed its check: for six elements, differences between mean shifts were 0.32 V off, where 0.25 was allowed and predicting no change gives 0.44. That supports a large change's direction, and not its size. The other quantities are unchecked. No measured shift was compared for Ce. Measured with Sr alone, in other stacks: the most negative of five caps of unknown dose (Kirsch et al., Applied Physics Letters, 2008), whose shifts were 0.25 to 0.6 V in size (Sivasubramani et al., VLSI Symposium 2007).", "limits": "There is no silicon channel, gate metal or fixed charge, and the layer was put at the interface by hand. The potentials have no explicit long-range electrostatics. PET-MAD's energies favour large dipoles more than r²SCAN's do, so it probably exaggerates differences between layers. The slab's free faces can set its gap. The melt's height is fixed by an assumed volume for each oxide, which the added thickness mostly repeats.", "note": "This is one small glass. Its step scatters from glass to glass by 0.6 to 1.2 V, depending on the layer, so only the mean of many is a prediction. A state's shares are as the DFT code divides it among the atoms, and another division would give other shares.", "zero_of_the_shifts": "The blank only adds HfO₂ to HfO₂, which should shift nothing, yet its vacuum step lies 0.26 ± 0.05 V from that of the stack with no layer, for an unknown cause. So the zero of these shifts is unsure by about that much, and those from the blank were mostly more negative than the measured ones.", "threshold_shift_of_all_cells_V": {"mean": -0.709, "standard_error": 0.071, "cells": 123, "mean_from_the_stack_with_no_layer": -0.44}, "r2SCAN": {"vacuum_step_hafnia_less_silica_eV": -0.945, "slab_gap_eV": 1.766, "highest_filled_state_shares": {"Si": 0.01, "O": 0.89, "Hf": 0.02, "Sr": 0.01, "Ce": 0.07}, "lowest_empty_state_shares": {"Si": 0.0, "O": 0.05, "Hf": 0.0, "Sr": 0.0, "Ce": 0.95}, "threshold_shift_V": -0.599, "largest_force_left_eV_per_angstrom": 0.077, "dopants": {"Ce": {"effective_coordination_number": 5.22, "oxygen_bond_angstrom": 2.257, "share_of_its_oxygens_on_Si": 0.44, "share_of_its_oxygens_on_Hf": 0.39}, "Sr": {"effective_coordination_number": 4.96, "oxygen_bond_angstrom": 2.562, "share_of_its_oxygens_on_Si": 0.53, "share_of_its_oxygens_on_Hf": 0.42}}, "Si_O_Si_bridges": 42, "oxygens_on_one_Si": 12, "O_O_bonds": 0}, "structure_from_the_learned_potentials": {"cell_angstrom": [10.5, 10.5, 29.0], "elements": "Si O Si Si Si O O O O Si O O Si O O O O O Si O O Si O O Si Si O Si O Si O O O O Si O O Si O Si O O O Si Si O Si Si Si O Si O O O Si O O O O O O O O Si O O O O O Si O O Hf O Hf O O O O O O Hf O O O Hf Hf O Hf O O Hf Hf Hf O O Hf O Hf O O Hf Hf Hf O Hf O O O Hf O O Hf Hf Hf O O O O O O Hf O O Hf O O O O O O O O O O Hf O O Hf Hf O O O O O Sr O O Ce Sr Ce O O O Ce Sr O O Sr O O O Ce O", "tags": "00001001110001000001110011011001110110111000011011000011100110111100100022121212221221212222211121112112212222112212212112211122222111111211111111111111111111111111", "positions_angstrom": [[8.664, 9.329, 6.194], [10.185, 8.838, 6.133], [7.684, 6.596, 6.047], [7.259, 2.282, 8.473], [8.394, 2.164, 15.258], [2.057, 10.131, 6.115], [5.978, 1.662, 7.679], [2.643, 5.649, 11.31], [4.643, 7.228, 12.105], [2.75, 2.362, 9.056], [9.453, 3.037, 5.2], [3.985, 9.291, 7.59], [4.941, 5.082, 6.22], [10.115, 10.253, 9.866], [10.035, 4.465, 7.449], [1.264, 8.725, 8.178], [8.048, 9.364, 7.714], [1.68, 3.224, 8.246], [7.469, 8.053, 8.513], [3.347, 9.868, 12.586], [3.625, 7.308, 9.533], [2.787, 0.571, 13.575], [6.226, 5.941, 5.704], [8.746, 0.332, 5.583], [5.197, 4.349, 9.132], [4.025, 6.454, 10.881], [8.416, 2.32, 7.357], [8.988, 0.704, 10.651], [4.096, 3.21, 9.276], [5.539, 1.998, 6.133], [4.389, 0.881, 5.863], [0.053, 6.043, 12.151], [0.69, 8.032, 10.704], [7.921, 1.451, 9.653], [3.386, 0.126, 6.904], [2.022, 2.083, 10.454], [0.456, 4.909, 9.896], [2.026, 5.938, 6.067], [7.985, 0.164, 11.78], [3.724, 10.301, 11.039], [6.73, 3.718, 9.096], [6.88, 1.986, 5.21], [7.811, 8.13, 5.445], [4.512, 8.522, 8.891], [0.859, 4.606, 8.363], [9.947, 1.914, 11.241], [0.973, 2.2, 11.666], [1.22, 8.806, 6.557], [1.131, 5.104, 11.379], [5.178, 5.338, 10.406], [9.922, 4.499, 5.82], [8.8, 5.603, 5.425], [1.813, 5.718, 7.668], [5.887, 7.891, 8.372], [0.286, 7.68, 12.251], [1.075, 3.721, 12.204], [8.926, 3.621, 14.739], [4.932, 5.23, 7.823], [3.539, 5.602, 5.602], [2.315, 10.012, 10.224], [1.426, 1.166, 12.832], [0.9, 5.006, 5.304], [4.833, 9.439, 10.198], [0.948, 9.28, 9.708], [7.854, 7.779, 10.046], [9.49, 8.468, 12.8], [4.967, 3.49, 5.909], [1.839, 7.519, 5.814], [2.535, 5.472, 16.476], [8.409, 1.913, 5.786], [7.998, 6.759, 7.661], [3.024, 1.074, 8.148], [6.282, 5.399, 22.274], [7.393, 3.649, 21.984], [4.927, 0.272, 19.555], [10.114, 0.147, 21.786], [0.94, 1.964, 20.095], [7.724, 1.9, 23.798], [6.083, 0.567, 17.897], [4.915, 1.897, 23.75], [10.114, 3.642, 21.782], [3.617, 0.146, 23.373], [4.003, 1.543, 13.962], [2.145, 0.146, 21.981], [7.395, 0.151, 21.984], [1.996, 5.588, 18.593], [1.03, 1.896, 22.263], [8.182, 6.684, 18.98], [1.032, 8.896, 22.266], [2.473, 8.897, 23.796], [2.472, 1.899, 23.789], [8.869, 3.646, 23.371], [1.031, 5.395, 22.264], [10.081, 3.494, 19.63], [8.325, 3.964, 18.755], [6.755, 2.302, 14.974], [6.282, 8.901, 22.272], [5.956, 10.225, 14.18], [9.863, 7.449, 19.589], [0.544, 5.363, 20.115], [4.866, 0.149, 21.79], [4.697, 6.985, 19.631], [4.161, 4.29, 16.557], [8.869, 0.149, 23.373], [7.726, 5.398, 23.8], [2.309, 1.926, 18.252], [10.167, 1.897, 23.742], [4.916, 5.398, 23.749], [2.144, 7.146, 21.982], [6.279, 1.9, 22.273], [5.106, 6.032, 17.813], [3.164, 3.875, 18.405], [3.618, 7.146, 23.374], [3.615, 3.646, 23.373], [10.256, 0.103, 19.613], [10.112, 7.145, 21.782], [4.915, 8.896, 23.746], [3.428, 5.454, 20.158], [2.472, 5.396, 23.795], [0.894, 0.408, 17.941], [6.121, 1.951, 20.148], [8.871, 7.147, 23.374], [7.725, 8.903, 23.8], [0.723, 3.711, 18.009], [4.656, 3.737, 19.762], [6.036, 5.353, 20.138], [4.864, 7.147, 21.789], [10.167, 5.395, 23.739], [4.864, 3.647, 21.79], [2.144, 3.648, 21.978], [10.167, 8.892, 23.742], [7.451, 6.066, 13.141], [0.872, 8.924, 20.155], [5.505, 8.864, 19.997], [3.454, 0.059, 18.133], [7.032, 4.616, 14.331], [3.87, 8.874, 16.092], [7.394, 7.15, 21.989], [7.38, 2.099, 18.399], [7.066, 5.415, 18.044], [0.478, 6.892, 17.996], [9.002, 9.201, 19.174], [8.916, 1.67, 19.626], [0.279, 8.636, 15.981], [5.079, 4.882, 14.913], [7.008, 8.407, 12.272], [2.975, 7.476, 18.689], [8.562, 1.927, 16.839], [6.147, 1.48, 12.803], [10.194, 5.352, 16.021], [10.489, 9.791, 14.369], [5.824, 3.546, 17.962], [7.684, 5.462, 16.177], [1.396, 7.986, 13.369], [4.795, 0.34, 15.912], [3.581, 7.218, 14.256], [2.12, 10.47, 14.924], [3.515, 2.298, 16.562], [7.953, 5.259, 10.986], [6.81, 3.419, 12.534], [4.513, 1.192, 11.233], [9.092, 0.914, 14.497], [2.021, 8.934, 17.322], [3.624, 1.897, 19.804]]}, "structure_after_r2SCAN": {"cell_angstrom": [10.5, 10.5, 29.0], "elements": "Si O Si Si Si O O O O Si O O Si O O O O O Si O O Si O O Si Si O Si O Si O O O O Si O O Si O Si O O O Si Si O Si Si Si O Si O O O Si O O O O O O O O Si O O O O O Si O O Hf O Hf O O O O O O Hf O O O Hf Hf O Hf O O Hf Hf Hf O O Hf O Hf O O Hf Hf Hf O Hf O O O Hf O O Hf Hf Hf O O O O O O Hf O O Hf O O O O O O O O O O Hf O O Hf Hf O O O O O Sr O O Ce Sr Ce O O O Ce Sr O O Sr O O O Ce O", "tags": "00001001110001000001110011011001110110111000011011000011100110111100100022121212221221212222211121112112212222112212212112211122222111111211111111111111111111111111", "positions_angstrom": [[8.664, 9.329, 6.194], [10.185, 8.838, 6.133], [7.684, 6.596, 6.047], [7.259, 2.282, 8.473], [8.502, 2.256, 15.033], [2.057, 10.131, 6.115], [5.978, 1.662, 7.679], [2.68, 5.638, 11.275], [4.665, 7.269, 12.075], [2.764, 2.368, 9.049], [9.453, 3.037, 5.2], [3.985, 9.291, 7.59], [4.941, 5.082, 6.22], [10.153, 10.267, 9.829], [10.035, 4.465, 7.449], [1.264, 8.725, 8.178], [8.048, 9.364, 7.714], [1.68, 3.224, 8.246], [7.469, 8.053, 8.513], [3.412, 9.952, 12.556], [3.624, 7.313, 9.523], [2.911, 0.673, 13.544], [6.226, 5.941, 5.704], [8.746, 0.332, 5.583], [5.203, 4.359, 9.132], [4.05, 6.469, 10.87], [8.416, 2.32, 7.357], [9.039, 0.713, 10.614], [4.1, 3.224, 9.258], [5.539, 1.998, 6.133], [4.389, 0.881, 5.863], [0.125, 6.09, 12.169], [0.745, 8.054, 10.712], [7.958, 1.49, 9.652], [3.386, 0.126, 6.904], [2.048, 2.097, 10.454], [0.451, 4.932, 9.897], [2.026, 5.938, 6.067], [8.018, 0.158, 11.705], [3.768, 10.336, 10.996], [6.733, 3.726, 9.07], [6.88, 1.986, 5.21], [7.811, 8.13, 5.445], [4.512, 8.522, 8.891], [0.859, 4.606, 8.363], [9.996, 1.903, 11.239], [1.009, 2.231, 11.662], [1.22, 8.806, 6.557], [1.162, 5.135, 11.371], [5.195, 5.352, 10.397], [9.922, 4.499, 5.82], [8.8, 5.603, 5.425], [1.813, 5.718, 7.668], [5.887, 7.891, 8.372], [0.366, 7.722, 12.27], [1.096, 3.751, 12.196], [9.054, 3.685, 14.472], [4.932, 5.23, 7.823], [3.539, 5.602, 5.602], [2.347, 10.029, 10.209], [1.506, 1.238, 12.845], [0.9, 5.006, 5.304], [4.864, 9.441, 10.182], [0.984, 9.292, 9.7], [7.89, 7.794, 10.029], [9.584, 8.544, 12.79], [4.967, 3.49, 5.909], [1.839, 7.519, 5.814], [2.84, 5.718, 16.281], [8.409, 1.913, 5.786], [7.998, 6.759, 7.661], [3.024, 1.074, 8.148], [6.605, 5.691, 22.051], [7.717, 3.941, 21.76], [5.228, 0.548, 19.352], [10.438, 0.438, 21.563], [1.241, 2.252, 19.889], [8.047, 2.192, 23.574], [6.366, 0.836, 17.693], [5.238, 2.188, 23.526], [10.437, 3.934, 21.558], [3.941, 0.438, 23.149], [4.142, 1.66, 13.818], [2.469, 0.437, 21.757], [7.718, 0.443, 21.761], [2.34, 5.902, 18.386], [1.353, 2.188, 22.04], [8.54, 6.929, 18.672], [1.355, 9.188, 22.042], [2.796, 9.189, 23.572], [2.796, 2.191, 23.565], [9.193, 3.938, 23.147], [1.355, 5.687, 22.04], [10.38, 3.771, 19.417], [8.674, 4.227, 18.416], [6.855, 2.392, 14.842], [6.606, 9.192, 22.049], [6.088, 10.322, 14.016], [10.178, 7.714, 19.367], [0.866, 5.637, 19.88], [5.189, 0.441, 21.566], [5.022, 7.273, 19.415], [4.439, 4.484, 16.377], [9.192, 0.44, 23.149], [8.049, 5.689, 23.576], [2.598, 2.196, 18.086], [10.49, 2.189, 23.519], [5.239, 5.69, 23.525], [2.467, 7.438, 21.758], [6.602, 2.191, 22.05], [5.406, 6.31, 17.588], [3.445, 4.142, 18.228], [3.941, 7.437, 23.15], [3.939, 3.938, 23.149], [10.523, 0.382, 19.419], [10.436, 7.437, 21.559], [5.239, 9.188, 23.522], [3.766, 5.74, 19.95], [2.796, 5.688, 23.571], [1.17, 0.694, 17.765], [6.439, 2.236, 19.925], [9.195, 7.439, 23.15], [8.049, 9.195, 23.576], [1.01, 3.916, 17.785], [4.963, 4.016, 19.558], [6.374, 5.632, 19.899], [5.188, 7.439, 21.566], [10.491, 5.686, 23.515], [5.188, 3.938, 21.567], [2.468, 3.94, 21.754], [10.491, 9.184, 23.518], [7.608, 6.17, 12.92], [1.194, 9.217, 19.898], [5.836, 9.149, 19.782], [3.732, 0.312, 17.968], [7.206, 4.746, 14.109], [4.12, 9.066, 15.982], [7.717, 7.442, 21.766], [7.668, 2.371, 18.178], [7.351, 5.682, 17.801], [0.816, 7.177, 17.786], [9.288, 9.463, 19.0], [9.206, 1.966, 19.408], [0.369, 9.001, 15.986], [5.281, 5.055, 14.698], [7.064, 8.463, 12.263], [3.296, 7.761, 18.502], [8.819, 2.08, 16.6], [6.249, 1.572, 12.624], [10.38, 5.198, 15.955], [10.593, 9.932, 14.28], [6.112, 3.81, 17.743], [7.912, 5.618, 15.917], [1.489, 8.03, 13.374], [5.041, 0.506, 15.764], [3.703, 7.312, 14.258], [2.309, 10.6, 14.927], [3.778, 2.533, 16.381], [8.066, 5.358, 10.774], [6.949, 3.503, 12.364], [4.56, 1.228, 11.101], [9.121, 0.992, 14.244], [2.238, 9.228, 17.184], [3.941, 2.18, 19.614]]}, "run_times": ["melt and quench of 2 cells with the learned potential PET-MAD, 64 runs (164 atoms): 2,319 to 6,924 s each on 4 vCPUs (AMD EPYC, Intel Xeon).", "r²SCAN relaxation, 128 runs (164 atoms): 512 to 8,379 s each on 16 vCPUs (AMD EPYC, Intel Xeon).", "HSE06 single point, 4 runs (164 atoms): 915 to 1,430 s each on 16 vCPUs (Intel Xeon)."]}